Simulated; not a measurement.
{"formula": "CdSe", "space_group": "P6_3mc", "property": "infrared spectrum", "method": {"name": "r²SCAN+rVV10, from the harmonic vibrations at Γ and the Born charges, with the response to a field in r²SCAN", "program": "dft", "known_error": "In our tests of r²SCAN on 200 measured infrared and Raman lines of 41 crystals, half of the frequencies were within 1.6% and nine in ten within 7%, soft ones worst, but no intensity was compared with a measurement."}, "notes": ["By symmetry, the optical modes are 4E2, seen in Raman spectra alone; 3A1 + 3E1, seen in both Raman and infrared spectra; and 4B1, seen in neither.", "Only a few kinds of bond are examined in naming a mode's motion, so it may also stretch others.", "The lines are at their harmonic, transverse frequencies. Stability away from Γ wasn't calculated. Intensities are areas, averaged over directions and for a mole of the formula as it's written. A relative one has the largest as 100, and is null where symmetry forbids the line. Brackets give the direction of the field that is absorbed. Only the main shares of the kinetic energy are given.", "The remaining notes are on the crystal's structure and ground state.", "A crystal with this formula and space group has been made, but this one began from another, predicted structure, and needn't have the same arrangement of atoms."], "caution": "The crystal's structure or ground state is in some doubt; see the notes after the results.", "structure": {"cell": {"a": 4.316, "c": 14.081}, "sites": [["Cd", "2a", 0, 0, 0], ["Cd", "2b", "1/3", "2/3", 0.2501], ["Se", "2a", 0, 0, 0.1877], ["Se", "2b", "1/3", "2/3", 0.4379]], "relaxed_in": "r²SCAN+rVV10", "starting_structure": "a calculated one from the Open Quantum Materials Database"}, "values": {"infrared_active_lines": 6, "strongest_line_cm-1": 168, "its_intensity_km_per_mol": 205, "total_intensity_km_per_mol": 312, "highest_polar_longitudinal_frequency_cm-1": 206, "lines": [{"frequency_cm-1": 26, "symmetry": "E2", "relative_intensity": null, "raman_active": true, "kinetic_energy": "Cd 63%, Se 37%"}, {"frequency_cm-1": 27, "symmetry": "E2", "relative_intensity": null, "raman_active": true, "kinetic_energy": "Cd 62%, Se 38%"}, {"frequency_cm-1": 31, "symmetry": "E1 (⊥ c)", "relative_intensity": 0, "raman_active": true, "kinetic_energy": "Cd 65%, Se 35%"}, {"frequency_cm-1": 84, "symmetry": "B1", "relative_intensity": null, "raman_active": false, "kinetic_energy": "Cd 67%, Se 33%"}, {"frequency_cm-1": 85, "symmetry": "B1", "relative_intensity": null, "raman_active": false, "kinetic_energy": "Cd 67%, Se 33%"}, {"frequency_cm-1": 123, "symmetry": "A1 (∥ c)", "relative_intensity": 0, "raman_active": true, "kinetic_energy": "Cd 85%, Se 15%"}, {"frequency_cm-1": 167, "symmetry": "A1 (∥ c)", "relative_intensity": 52, "raman_active": true, "kinetic_energy": "Se 59%, Cd 41%", "motion": "stretches Cd–Se"}, {"frequency_cm-1": 168, "symmetry": "E1 (⊥ c)", "relative_intensity": 100, "raman_active": true, "kinetic_energy": "Se 59%, Cd 41%", "motion": "stretches Cd–Se"}, {"frequency_cm-1": 170, "symmetry": "E2", "relative_intensity": null, "raman_active": true, "kinetic_energy": "Se 62%, Cd 38%", "motion": "stretches Cd–Se"}, {"frequency_cm-1": 172, "symmetry": "E2", "relative_intensity": null, "raman_active": true, "kinetic_energy": "Se 63%, Cd 37%", "motion": "stretches Cd–Se"}, {"frequency_cm-1": 174, "symmetry": "E1 (⊥ c)", "relative_intensity": 0, "raman_active": true, "kinetic_energy": "Se 65%, Cd 35%", "motion": "stretches Cd–Se"}, {"frequency_cm-1": 189, "symmetry": "A1 (∥ c)", "relative_intensity": 0, "raman_active": true, "kinetic_energy": "Se 85%, Cd 15%", "motion": "stretches Cd–Se"}, {"frequency_cm-1": 199, "symmetry": "B1", "relative_intensity": null, "raman_active": false, "kinetic_energy": "Se 67%, Cd 33%", "motion": "stretches Cd–Se"}, {"frequency_cm-1": 199, "symmetry": "B1", "relative_intensity": null, "raman_active": false, "kinetic_energy": "Se 66%, Cd 34%", "motion": "stretches Cd–Se"}]}, "measured": ["Measured on CdSe (hexagonal, P63mc): zone-centre LO phonon 210 cm⁻¹ (298 K).", "Measured on CdSe (wurtzite, P63mc): zone-centre LO phonon 211 cm⁻¹ (single crystal, A1)."], "ground_state": {"method": "r²SCAN+rVV10", "program": "dft", "energy_above_hull_meV_per_atom": 0, "magnetic_order": "none"}, "notes_on_the_results": {"notes": ["The Born charges, as means over directions and each element's atoms, are 2.22 for Cd and −2.22 for Se.", "The remaining notes are on the crystal's structure and ground state.", "At its size, the gap in r²SCAN+rVV10 is typically 20 to 40% too narrow, by our tests, and can be under half the real one."]}, "run_times": {"this_property": ["r²SCAN+rVV10 finite-difference Γ-point phonons with their ground state (8 atoms, 147 k-points): 42 s on 16 vCPUs (AMD EPYC).", "r²SCAN DFPT permittivity and Born charges with their ground state (8 atoms, 147 k-points, 400-point k-mesh for the density and further k-points of its own for the field's response): 69 s on 16 vCPUs (AMD EPYC).", "Together these used 30 vCPU-minutes."]}}